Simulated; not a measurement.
{"film": "amorphous As₂Se₃", "guest": "Tl", "method": "Plane-wave PAW DFT in our DFT code, at Γ, in fixed periodic cells with one added atom of the guest. Many starts were proposed by a learned potential, and r²SCAN found every structure here, with a cutoff of 330 eV, coarse grids and a held total spin. Energies are single points at those structures, with a free spin and the program's search for lower electronic states, in r²SCAN, r²SCAN+rVV10 and PBEsol at 570 eV, and in HSE06 and DD-PBE0 at 510 eV. (The cutoffs are smooth, and the program's warnings quote their upper ends, 10% higher.) Another method may prefer another site, spin or path than r²SCAN's. DD-PBE0 is PBE0 with 1/ε∞ of exact exchange, here 0.13. A full shell with a wide gap was tested for a magnetic state only in r²SCAN. There is no spin–orbit coupling, and no thermal or zero-point term. A cell's highest filled and lowest empty Kohn–Sham levels are given where they lie at the guest, shifted for its images, which can put them outside the gap.", "cells": "The film is modelled by 6 periodic cells, with no surface, which were chosen from 10 for a low energy and a wide gap. First a learned NEP potential quenched them from the melt at a median rate of about 0.5 K/ps under 0.3 GPa, and the learned PET-MAD-S 1.6 annealed those. r²SCAN, in an earlier build of our DFT code, then aged each by keeping whichever of over 100 local disturbances lowered it, and r²SCAN+rVV10 relaxed it to zero stress. This record uses 2 of them.", "check_against_measurements": "We found no measured energy of solution or charge level to check these against. The charges missed their comparison: cells with Cu, Ag or Au are stablest at −1 at mid-gap, while tracers of all three drift as about +1 in the real glass. In HSE06, +1 lies under 0.1 eV higher (4% of the gap or less). The guest's Bader charge is nearly the same at both, so the glass holds the two further electrons. Ten ions' bonds in silica, two silicate glasses and As₂Se₃ were a mean of 3.7% from those in X-ray absorption, and mostly too long, which missed our mark of 3%. The measured ions have compensating charges nearby, which these lack, and six are in a glass of another composition.", "known_errors": "Cells scatter by a median 0.14 eV, and in 10 trials another seed's first search moved the stablest energy by a mean of 0.15 eV (each about 6% of a typical one), and at worst by 0.65 eV. In cells four times as large, 9 energies at charge +1 moved by a mean of 0.02 eV (about 1%), 16 at +2 by 0.10 eV (2%), and 10 at higher charges by 0.25 eV (5%), and at worst by 0.53 eV. About a tenth of charged sites have a potential that is centred away from the guest, and can be further off. VASP's r²SCAN, at the same structures, differed from 21 energies of solution by a mean of 0.04 eV (1.5%). A search twice as hard found a site over 0.1 eV lower for 16 of 81 charges, and ended that much higher for 3. Real films have rarer and deeper sites, and other defects, than a few small cells do, and their density may differ.", "film_alone": {"atoms_in_a_cell": {"As": 42, "Se": 63}, "density_g_per_cm3": 4.47, "r²SCAN_permittivity_at_Γ_as_a_median_of_three_cells": {"static": 10.57, "optical": 7.47}, "gap_at_Γ_eV": {"r²SCAN": 1.52, "r²SCAN+rVV10": 1.5, "PBEsol": 1.23, "HSE06": 2.0, "DD-PBE0": 2.0}, "flaws_summed_over_these_cells": {"As with 4 bonds": 1, "Se with 3 bonds": 2, "Se with 1 bonds": 1}}, "definitions": "An energy of solution is that of moving one atom from its own crystal (hcp Tl, relaxed in each semilocal method on a dense mesh), or from the vacuum, to the lowest site found in a cell. Any electrons go to or from the middle of that method's gap. A real contact sets another Fermi level, and each eV higher adds the charge × 1 eV, so a negative energy needn't mean that the metal dissolves. A charge is the whole cell's, and needn't be the guest's oxidation state. Its images are corrected by Kumagai and Oba's scheme. Charges from 0 to +3 were tried. A learned potential relaxed over 100 starts in a cell, in its voids and its bonds, and at each charge r²SCAN relaxed the lowest few and some others. The guest replaces no atom, so a slow reaction with the film could end lower. A charge has values only if r²SCAN leaves no loose electron, hole or spin in the film in at least half of the cells, though the film's own bonds may take up or give a pair of electrons. A level under 0 or over the gap lies in a band. Two of the film's atoms count as bonded up to 0.33 Å over their covalent radii's sum, unless both are Si, Ge, B or P and they share two or more N, O or C neighbours. A bond is listed as broken or made only if their distance also changes by over 0.5 Å, and a metal's contacts with metals, Si or Ge aren't listed.", "stablest_charge_at_mid-gap": {"r²SCAN": "+1", "r²SCAN+rVV10": "+1", "PBEsol": "+1", "HSE06": "+1", "DD-PBE0": "+1"}, "its_mean_energy_of_solution_eV": {"from_its_crystal": {"r²SCAN": -0.54, "r²SCAN+rVV10": -0.69, "PBEsol": -0.66}, "from_the_free_atom": {"r²SCAN": -2.62, "r²SCAN+rVV10": -3.04, "PBEsol": -3.05, "HSE06": -2.39, "DD-PBE0": -2.4}}, "references'_moments_μB": {"the_free_atom": 1.0}, "mean_charge_levels_over_the_valence_edge_eV": {"r²SCAN": {"+3/+1": 0.01, "+1/0": 1.05}, "r²SCAN+rVV10": {"+3/+1": 0.0, "+1/0": 1.04}, "PBEsol": {"+3/+1": -0.04, "+1/0": 1.12}, "HSE06": {"+3/+1": 0.28, "+1/0": 1.38}, "DD-PBE0": {"+3/+1": 0.29, "+1/0": 1.4}}, "methods_agree_on": {"the_stablest_charge": true, "the_sign_from_its_crystal": true, "the_sign_from_the_free_atom": true}, "by_charge": {"0": {"mean_from_its_crystal_eV": {"r²SCAN": -0.24, "r²SCAN+rVV10": -0.4, "PBEsol": -0.16}, "mean_from_the_free_atom_eV": {"r²SCAN": -2.33, "r²SCAN+rVV10": -2.75, "PBEsol": -2.54, "HSE06": -2.0, "DD-PBE0": -2.0}, "r²SCAN_lowest_sites": {"cell 1": {"from_its_crystal_eV": 0.01, "film's_bonds_changed": {"broken": {"As–Se": 1}, "made": {"As–Se": 1}}, "neighbours_Å": "Se 3.13, As 3.23", "guest's_Bader_charge_e": 0.6, "cell's_moment_μB": 1.0, "guest's_Hirshfeld_moment_μB": 0.03, "lowest_empty_level": {"over_the_film's_valence_edge_eV": 1.12, "share_on_the_guest": 0.03}, "atoms_within_3.6_Å_of_the_guest_xyz": "Se -1.64 2.53 -0.81; As 1.56 -2.83 -0.14; Se 0.01 0.92 3.16; Se -1.70 -1.72 -2.36; Se -3.30 -0.76 0.33; As -0.24 -0.16 -3.44; Se 2.53 -1.40 -1.89; Se -0.86 -2.19 2.72; Se 3.03 1.40 1.35"}, "cell 2": {"from_its_crystal_eV": -0.5, "film's_bonds_changed": {"broken": {"As–Se": 7, "Se–Se": 1}, "made": {"As–Se": 6, "Se–Se": 1}}, "neighbours_Å": "Se 3.13", "guest's_Bader_charge_e": 0.62, "cell's_moment_μB": 1.0, "atoms_within_3.6_Å_of_the_guest_xyz": "Se 1.17 2.41 1.61; Se 3.35 -0.11 -0.38; Se 0.28 -1.19 -3.21"}}}, "+1": {"mean_from_its_crystal_eV": {"r²SCAN": -0.54, "r²SCAN+rVV10": -0.69, "PBEsol": -0.66}, "mean_from_the_free_atom_eV": {"r²SCAN": -2.62, "r²SCAN+rVV10": -3.04, "PBEsol": -3.05, "HSE06": -2.39, "DD-PBE0": -2.4}, "r²SCAN_lowest_sites": {"cell 1": {"from_its_crystal_eV": -0.39, "charge_correction_in_that_eV": 0.14, "film's_bonds_changed": "none", "neighbours_Å": "Se 3.09", "guest's_Bader_charge_e": 0.57, "cell's_moment_μB": 0, "atoms_within_3.6_Å_of_the_guest_xyz": "Se -2.04 -0.38 -2.29; Se 3.01 -0.60 -1.08; Se -0.28 3.15 -0.90; As 1.40 2.98 0.86; As -1.40 -1.36 2.80; Se 0.55 -2.85 -1.80; Se -0.11 0.59 3.51"}, "cell 2": {"from_its_crystal_eV": -0.69, "charge_correction_in_that_eV": 0.11, "film's_bonds_changed": {"broken": {"As–Se": 5, "Se–Se": 1}, "made": {"As–Se": 5, "Se–Se": 1}}, "neighbours_Å": "Se 3.17", "guest's_Bader_charge_e": 0.64, "cell's_moment_μB": 0, "atoms_within_3.6_Å_of_the_guest_xyz": "Se 1.15 2.45 1.64; Se 3.37 -0.05 -0.38; Se 0.24 -1.11 -3.21"}}}, "+2": {"mean_from_its_crystal_eV": {"r²SCAN": 0.45, "r²SCAN+rVV10": 0.29, "PBEsol": 0.31}, "mean_from_the_free_atom_eV": {"r²SCAN": -1.64, "r²SCAN+rVV10": -2.06, "PBEsol": -2.08, "HSE06": -1.41, "DD-PBE0": -1.43}, "r²SCAN_lowest_sites": {"cell 1": {"from_its_crystal_eV": 0.59, "charge_correction_in_that_eV": 0.39, "film's_bonds_changed": "none", "neighbours_Å": "Se 3.13", "guest's_Bader_charge_e": 0.61, "cell's_moment_μB": 1.0, "atoms_within_3.6_Å_of_the_guest_xyz": "Se -2.43 1.14 1.62; Se 0.03 -1.04 -3.20; Se -1.63 2.10 -2.08; As 2.26 -1.18 -2.25; As 0.58 3.41 0.27; Se -2.95 -1.73 -0.84; Se 0.07 -3.53 -0.30"}, "cell 2": {"from_its_crystal_eV": 0.3, "charge_correction_in_that_eV": 0.45, "film's_bonds_changed": {"broken": {"As–Se": 2}, "made": {"As–Se": 2}}, "neighbours_Å": "Se 3.06", "guest's_Bader_charge_e": 0.6, "cell's_moment_μB": 1.0, "guest's_Hirshfeld_moment_μB": 0.09, "atoms_within_3.6_Å_of_the_guest_xyz": "Se -0.37 2.62 -1.52; Se 0.00 -1.37 -2.97; Se 3.27 -0.25 -0.25; Se 1.17 2.21 2.17; Se -1.46 -2.73 1.20; Se -0.98 1.52 2.90"}}}, "+3": {"mean_from_its_crystal_eV": {"r²SCAN": 0.97, "r²SCAN+rVV10": 0.81, "PBEsol": 0.64}, "mean_from_the_free_atom_eV": {"r²SCAN": -1.11, "r²SCAN+rVV10": -1.54, "PBEsol": -1.74, "HSE06": -0.94, "DD-PBE0": -0.99}, "r²SCAN_lowest_sites": {"cell 1": {"from_its_crystal_eV": 1.35, "charge_correction_in_that_eV": 1.02, "film's_bonds_changed": {"broken": {"As–As": 1, "As–Se": 2}, "made": {"As–Se": 4}}, "neighbours_Å": "Se 3.20", "guest's_Bader_charge_e": 0.62, "cell's_moment_μB": 0, "atoms_within_3.6_Å_of_the_guest_xyz": "Se -1.67 2.73 0.05; Se 1.87 -2.78 0.11; Se -0.28 -1.82 -2.87; Se 1.63 2.73 1.37; As 2.90 0.79 -1.90"}, "cell 2": {"from_its_crystal_eV": 0.59, "charge_correction_in_that_eV": 0.87, "film's_bonds_changed": {"broken": {"As–Se": 3}, "made": {"As–Se": 3, "Se–Se": 1}}, "neighbours_Å": "Se 3.24, Se 3.24", "guest's_Bader_charge_e": 0.64, "cell's_moment_μB": 0, "atoms_within_3.6_Å_of_the_guest_xyz": "Se 0.35 -1.48 -2.86; Se -0.99 -2.69 1.50; Se 1.33 2.20 2.18; Se 0.03 3.00 -1.62; Se 3.47 -0.21 -0.06; Se -0.77 1.51 3.04; Se -2.69 0.41 -2.20"}}}}, "doubts": ["Some of these results are doubtful; see the notes after them."], "notes_on_the_results": {"doubts": ["At charge 0 in cell 1, the guest binds to or undoes a flaw of the cell's own (As with 4 bonds, Se with 3 bonds), which may hold some of the charge, and may be rarer in a real film.", "At charge 0 in cell 2, in PBEsol, an electron lies in the film, away from the guest.", "At charge 0 in cell 2, in r²SCAN, r²SCAN+rVV10, HSE06 and DD-PBE0, much of the spin lies in the film, away from the guest.", "At charge 0 in cell 2, the guest binds to or undoes a flaw of the cell's own (Se with 1 bonds, Se with 3 bonds), which may hold some of the charge, and may be rarer in a real film.", "At charge +1 in cell 1, the guest binds to or undoes a flaw of the cell's own (As with 4 bonds), which may hold some of the charge, and may be rarer in a real film.", "At charge +1 in cell 2, the guest binds to or undoes a flaw of the cell's own (Se with 1 bonds), which may hold some of the charge, and may be rarer in a real film.", "At charge +2 in cell 1, in r²SCAN, r²SCAN+rVV10, PBEsol, HSE06 and DD-PBE0, a hole lies in the film, or in a new bond between its anions.", "At charge +2 in cell 1, the guest binds to or undoes a flaw of the cell's own (As with 4 bonds), which may hold some of the charge, and may be rarer in a real film.", "At charge +2 in cell 2, the guest binds to or undoes a flaw of the cell's own (Se with 1 bonds), which may hold some of the charge, and may be rarer in a real film.", "At charge +3 in cell 1, the guest binds to or undoes a flaw of the cell's own (As with 4 bonds), which may hold some of the charge, and may be rarer in a real film.", "At charge +3 in cell 2, the guest binds to or undoes a flaw of the cell's own (Se with 1 bonds), which may hold some of the charge, and may be rarer in a real film."]}, "run_times": ["the guest's starting places, by geometry alone, 2 runs: 10 to 15 s each on 4 vCPUs (AMD EPYC 9755).", "relaxations with a learned potential, and not DFT, 16 runs (106 atoms): 4 to 45 s each on one shared H100.", "relaxations at each charge, in r²SCAN at the searches' cutoff, in our DFT code, 2 runs (106 atoms): 87 to 95 s each on one H100.", "single points in r²SCAN, then r²SCAN+rVV10, then PBEsol, with the search for lower states, in our DFT code, 10 runs (105 to 106 atoms): 141 to 1,565 s each on 8 vCPUs (AMD EPYC, AMD EPYC 9755).", "single points in HSE06, then DD-PBE0, with the search for lower states, in our DFT code, 2 runs (105 atoms): 23 to 62 s each on one H200.", "single points in HSE06, then DD-PBE0, with the search for lower states, in our DFT code, 8 runs (106 atoms): 29 to 69 s each on one H100.", "relaxations of the film with the guest taken out, in r²SCAN at the searches' cutoff, in our DFT code, 2 runs (105 atoms): 686 to 940 s each on 4 vCPUs (AMD EPYC 9755).", "single points in r²SCAN, with the search for lower states, in our DFT code, 2 runs (105 atoms): 517 to 559 s each on 8 vCPUs (AMD EPYC 9755).", "the free atom in r²SCAN, in our DFT code (1 atoms): 1,729 s on 8 vCPUs (Intel Xeon).", "the free atom in r²SCAN+rVV10, in our DFT code (1 atoms): 663 s on 8 vCPUs (AMD EPYC).", "the free atom in PBEsol, in our DFT code (1 atoms): 1,357 s on 8 vCPUs (Intel Xeon).", "the free atom in HSE06, in our DFT code (1 atoms): 475 s on 8 vCPUs (Intel Xeon).", "the free atom in DD-PBE0, in our DFT code (1 atoms): 369 s on 8 vCPUs (AMD EPYC 9755).", "the guest's own crystal, relaxed in r²SCAN, in our DFT code (2 atoms): 27 s on 8 vCPUs (AMD EPYC).", "the guest's own crystal, relaxed in r²SCAN+rVV10, in our DFT code (2 atoms): 35 s on 8 vCPUs (Intel Xeon).", "the guest's own crystal, relaxed in PBEsol, in our DFT code (2 atoms): 21 s on 8 vCPUs (Intel Xeon)."]}